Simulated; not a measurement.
{"formula": "Hf5In2", "space_group": "C2/m", "property": "optical response and colour of a metal", "method": {"name": "r²SCAN", "program": "dft", "known_error": "In our tests on 21 metals, its reflectance near 633 nm missed the measured one by 4 percentage points in the median, but by 19 to 28 in copper, TiN and AuAl₂, and in an earlier test by 38 in VN."}, "notes": ["The spectrum is that of independent particles, without local fields or spin–orbit coupling. The free electrons' damping isn't calculated, but taken as 0.1 eV. The transitions between bands are smeared by 0.1 eV, and their lifetimes, which would smooth peaks and dips, are left out.", "A reflectance is a flat surface's at normal incidence, and the colour is that of its mirror reflection in daylight. They and ε are means over polarisations. The film is free-standing and has that mean ε, and the sunlight is AM1.5G. The sphere is far smaller than the wavelength, and a value for a range is a mean over photon energy.", "The lowest plasmon is taken as the first energy at which ε₁ rises through zero with an ε₂ under 2, or under 5 if that zero is sharp. The strongest peak of energy loss can lie far higher. Over 8 eV ε₁ often grazes zero, so the plasmon can be many eV wide, and another zero could have counted. Its energy hasn't been tested against measurement."], "structure": {"cell": {"a": 13.511, "b": 3.157, "c": 7.745, "beta": 111.16}, "sites": [["Hf", "2a", 0, 0, 0], ["Hf", "4i", 0.145, 0, 0.43], ["Hf", "4i", 0.2813, 0, 0.8467], ["In", "4i", 0.4277, 0, 0.2753]], "relaxed_in": "r²SCAN", "starting_structure": "a calculated one from the Alexandria database"}, "values": {"unscreened_plasma_energy_of_free_electrons_eV": 2.95, "least_unscreened_plasma_energy_over_polarisations_eV": 2.33, "polarisation_of_plasmon_and_onset": "in the direction in which the crystal conducts best", "lowest_plasmon_eV": 14.59, "interband_onset_eV": null, "reflectance_percent": {"450 nm": 50, "550 nm": 51, "633 nm": 53, "650 nm": 54}, "permittivity_at_633_nm": {"ε1": 1.2, "ε2": 21}, "interband_ε2": {"0.5 eV": 80, "0.75 eV": 39, "1 eV": 32, "1.25 eV": 28, "1.5 eV": 27, "2 eV": 20, "3 eV": 16, "5 eV": 9.2}, "colour_CIELAB": {"L*": 77, "a*": 1, "b*": 2, "C*": 2}, "sunlight_absorbed_by_an_opaque_piece_percent": 43, "daylight_through_a_10_nm_film_percent": 23, "width_of_hyperbolic_range_eV": 0.0, "absorption_of_a_small_sphere_in_water_um2_per_um3": {"400 to 700 nm": 14, "700 to 1350 nm": 5.0}, "mean_interband_ε2_from_800_to_2500_nm": 37}, "ground_state": {"method": "r²SCAN", "program": "dft", "energy_above_hull_meV_per_atom": 49, "magnetic_order": "none"}, "notes_on_the_results": {"notes": ["The free electrons' plasma energy is 2.95 eV (3.6 along b, 2.8 perpendicular to the bc plane and 2.3 along c). The plasmon is given for light polarised in the direction in which the crystal conducts best. That polarisation's ε₁ first rises through zero at 0.92 eV, but with an ε₂ of 31 that is too damped to count as a plasmon. The lowest zero that is sharp, or has little loss, is the plasmon at 14.59 eV.", "For light polarised in the direction in which the crystal conducts best, the ε₂ of the transitions between bands is already over 1 at 0.3 eV, the lowest energy that is looked at, so no onset is given. A clear window, in which it stays under 1 just above the plasmon, is looked for only where the plasmon lies under 5 eV.", "At 633 nm, by axis, ε is −1.9 + 20i at 8° from c, 1.2 + 22i nearly perpendicular to the bc plane and 4.2 + 20i along b. Depending on the polarisation, the reflectance runs from 51 to 56%, a contrast of 5 points.", "The absorption of a small sphere of it in water has no strong, clear peak between 0.5 and 5 eV, but rises to 58 μm² per μm³ by 5 eV. The sphere's plasmon needs ε₁ near −3.5 and a small ε₂.", "From 2.38 eV to 3.93 eV, ε₁ is negative for one polarisation and positive for another, and that is the widest of several such stretches. But to count as hyperbolic it has to be larger in size than ε₂ in both, and no such range is 0.05 eV wide. Within that stretch it comes nearest at 3.12 eV, where ε is −1.7 + 15i at 5° from a and 1.9 + 17i nearly perpendicular to the ab plane."]}, "run_times": {"this_property": ["r²SCAN single point with independent-particle optics (7 atoms, 432 k-points, 216-point k-mesh for the optics, 149 bands, k·p interpolation between the k-points): 81 s on 4 vCPUs (AMD EPYC)."]}}